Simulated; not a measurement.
{"fragment": "CHCCHCO", "formula": "C4H2O", "face": "Co(0001)", "about": "Part of a network of reactions for the thermal atomic layer deposition of Co on itself. The slab was cut from the crystal at rev-vdW-DF2's lattice (a = 2.478, c = 4.003 Å), and is 6.0 Å thick, with its lowest 50% of atoms held. It's a magnet in rev-vdW-DF2, with up to 1.7 μB on an atom, and the learned potentials that proposed its structures take no spin. In rev-vdW-DF2's tests of this slab with Cl, CO and an adatom, a finer k-mesh than the energies' moved an energy of adsorption by up to 0.02 eV (1.2%), a wider cell (where the site was the same) by 0.01 eV (0.7%), and more held layers by 0.02 eV (0.9%), where the percentages are of those energies' mean size. r²SCAN+rVV10 makes the clean slab a stronger magnet than rev-vdW-DF2 does (1.80 μB an atom against 1.67), and can stand apart on it: counted from CH₄ and H₂, it puts a C atom 0.67 eV higher, against at most 0.13 on the pure metals without spin.", "method": "Plane-wave PAW DFT. rev-vdW-DF2 made the structures and vibrations, from starts that learned potentials proposed, and r²SCAN+rVV10, optB88-vdW and RPBE are single points on those structures. optB88-vdW is close kin to rev-vdW-DF2, so their agreement shows little, and RPBE has no dispersion, so it binds large fragments too weakly. A star marks what is adsorbed. Each fragment is alone in its cell on a clean face, where a film that grows is crowded and rough. Energies are electronic, with no zero-point energy unless they say so. The slab is Co64, with its lowest 32 atoms held, in a cell of 0.85 nm² by 22.5 Å, with a dipole correction. Its k-mesh is 2×2 shifted for structures and 3×3 shifted for energies, which are extrapolated from a Gaussian smearing of 0.2 eV. Each energy had a search for lower electronic states. rev-vdW-DF2's also tested for a magnet, and the other methods have spin only where it found one. Free molecules and solids were relaxed in rev-vdW-DF2 too, in cells and meshes of their own, and each method has one cutoff for them and the slab. Atoms count as bonded within 1.22 times the sum of their covalent radii plus 0.1 Å, and hollows of different stacking aren't told apart. Wavenumbers are with the slab held still, so by the reduced mass the stretch of a bond to one of its atoms is too low, by up to about half where that atom is much the lighter.", "search": "The learned potential PET-MAD relaxed 112 starts, which were made by docking it at random sites. It then tried 96 changes to the lowest. Another learned potential relaxed 144 more starts. DFT relaxed 2 of the proposed structures.", "known_errors": ["Against 9 binding energies of H, O and small molecules on Ru, Rh and Ir, derived from measurements, the mean absolute error was 0.33 eV (29% of the mean size) in rev-vdW-DF2, 0.49 (43%) in r²SCAN+rVV10, 0.33 (29%) in optB88-vdW and 0.29 (25%) in RPBE. In rev-vdW-DF2, all of them were too strong. RPBE's error is mostly that of NH₃ and two alkanes, which it binds too weakly or not at all. In rev-vdW-DF2, 7 differences between them of over 0.2 eV (0.61 on average) were 25% off, and 100% had the right sign. So rev-vdW-DF2 missed our pass mark (0.2 eV and 25%, with differences under 50% off and 85% right in sign). Trends between faces are barely tested. No measured case had a halogen, a precursor or a large ligand, or was on Mo or a compound.", "A random 75 early fragments were searched again, about three times as hard and from another seed. In rev-vdW-DF2 that found a state over 0.1 eV lower (3% of a mean formation energy) in 6 of them, by at most 0.8 eV. The larger ones among them had had about 50 to 65 starts on PET-MAD, where later ones have 112."], "first_starts_that_became_something_else_on_PET-MAD": {"CHCCCO* + H*": 3, "CCHCHCO*": 2, "CHCCH* + CO*": 2, "cyclo[C(O)CHCCH]*": 1}, "adsorption_energy_eV": {"reaction": "CHCCHCO(g) → CHCCHCO*", "rev-vdW-DF2": -3.93, "r²SCAN+rVV10": -4.01, "optB88-vdW": -3.68, "RPBE": -2.26, "range": "1.75 eV, 50% of their mean size (0.33 eV without RPBE)", "signs": "agree"}, "formation_energy_eV": {"reaction": "4 CH4(g) + H2O(g) → CHCCHCO* + 8 H2(g)", "rev-vdW-DF2": 4.65, "r²SCAN+rVV10": 5.48, "optB88-vdW": 4.75, "RPBE": 6.55, "range": "1.90 eV, 35% of their mean size (0.83 eV without RPBE)", "signs": "agree"}, "desorption": {"about": "Whole, by detailed balance with an ideal gas, assuming that every collision sticks with no barrier, on 15 sites a nm². It may react sooner. The adsorbate's atoms vibrate harmonically on a rigid slab, with imaginary modes and those under 50 cm⁻¹ raised to that, which understates the entropy of what is loosely bound.", "°C": [200, 300, 400], "rev-vdW-DF2_zero_point_change_on_adsorbing_eV": 0.03, "free_energy_of_adsorption_at_10_Pa_eV": {"rev-vdW-DF2": [-2.44, -2.12, -1.81], "r²SCAN+rVV10": [-2.52, -2.21, -1.89], "optB88-vdW": [-2.18, -1.87, -1.56], "RPBE": [-0.77, -0.45, -0.14]}, "log10_rate_constant_per_s": {"rev-vdW-DF2": [-22.0, -14.7, -9.6], "r²SCAN+rVV10": [-22.8, -15.4, -10.3], "optB88-vdW": [-19.3, -12.5, -7.7], "RPBE": [-4.2, 0.0, 2.9], "range": [18.6, 15.4, 13.2], "range_without_RPBE": [3.5, 2.9, 2.6]}}, "in_rev-vdW-DF2": {"bonded": "C to 3 Co (×3); C to 1 Co; O to 1 Co", "bonds_to_the_slab_Å": {"C1–Co(s)": [1.98, 2.06, 2.09], "C3–Co(s)": [1.93, 2.05, 2.12], "C4–Co(s)": [2.1], "C6–Co(s)": [1.96, 2.15, 2.21], "O7–Co(s)": [1.99]}, "own_bonds_Å": {"C1–H2": 1.1, "C1–C3": 1.39, "C3–C4": 1.42, "C4–H5": 1.1, "C4–C6": 1.44, "C6–O7": 1.29}, "bader_charge_e": -1.25, "bader_charges_e": {"C1": -0.38, "H2": 0.09, "C3": -0.38, "C4": -0.06, "H5": 0.07, "C6": 0.45, "O7": -1.04}, "work_function_eV": {"clean": 5.21, "with_it": 4.86}, "d_band_centre_of_the_bonded_atoms_when_clean_eV": -1.39, "moment_of_the_cell_μB": {"clean": 106.89, "with_it": 104.16}, "largest_move_of_a_slab_atom_Å": 0.12, "wavenumbers_cm-1": "139 172 229 259 294 366 373 409 474 526 540 736 765 922 982 1053 1193 1332 1467 2987 3033", "structure_Å": "C1 0.00 0.00 1.47; H2 0.05 -0.55 2.42; C3 0.19 1.37 1.41; C4 0.35 2.61 2.10; H5 -0.30 2.94 2.92; C6 1.37 3.46 1.56; O7 1.59 4.67 1.98; Co(s) -1.32 0.72 0.06; Co(s) -0.03 -1.39 0.05; Co(s) 1.32 0.69 0.01; Co(s) -0.05 2.88 0.05; Co(s) 2.48 2.87 0.07; Co(s) 1.24 5.09 0.07"}, "run_times": ["a search for a fragment's poses with the learned potential PET-MAD (71 atoms): 1,092 s on 16 vCPUs (Intel Xeon).", "relaxations with a learned potential, and not DFT (71 atoms): 19 s on one shared H100.", "rev-vdW-DF2 relaxation of a slab, 3 runs (64 to 71 atoms): 82 to 338 s each on 16 vCPUs (Intel Xeon).", "rev-vdW-DF2 single point on a slab, with a search for lower electronic states, 3 runs (64 to 71 atoms): 138 to 515 s each on 16 vCPUs (Intel Xeon).", "r²SCAN+rVV10 single point on a slab, with a search for lower electronic states, 2 runs (64 to 71 atoms): 241 to 1,136 s each on 16 vCPUs (AMD EPYC, Intel Xeon).", "optB88-vdW single point on a slab, with a search for lower electronic states, 2 runs (64 to 71 atoms): 277 to 297 s each on 16 vCPUs (Intel Xeon).", "RPBE single point on a slab, with a search for lower electronic states, 2 runs (64 to 71 atoms): 124 to 336 s each on 16 vCPUs (AMD EPYC, Intel Xeon).", "rev-vdW-DF2 force constants of an adsorbate by finite differences in the DFT code, 2 runs (71 atoms): 490 to 860 s each on 16 vCPUs (Intel Xeon)."]}